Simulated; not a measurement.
{"formula": "TiCrMnIr", "space_group": "F-43m", "property": "magnetocrystalline anisotropy and orbital moments", "method": {"name": "r²SCAN with spin–orbit coupling, by second variation with a local stand-in for r²SCAN's exchange–correlation kernel in the spins' response", "program": "dft", "known_error": "We haven't tested its orbital moments against measurements."}, "notes": ["Orbital moments are means over a site's atoms, within atomic spheres, in second variation, and positive where parallel to the atom's spin.", "The finest k-mesh has 729 points, with 45 empty bands and a smearing of 0.1 eV.", "The remaining notes are on the crystal's structure and ground state.", "r²SCAN can give a metal moments that are too large, or that the real one lacks, and can choose the wrong order."], "values": {"anisotropy_constant_MJ_per_m3": null, "spin_magnetisation_T": 0.41, "orbital_moments_μB": {"spins along a": {"Ti": -0.03, "Cr": 0.022, "Mn": 0.023, "Ir": 0.023}}}, "structure": {"cell": {"a": 6.115}, "sites": [["Ti", "4a", 0, 0, 0], ["Cr", "4c", 0.25, 0.25, 0.25], ["Mn", "4b", 0.5, 0.5, 0.5], ["Ir", "4d", 0.75, 0.75, 0.75]], "relaxed_in": "r²SCAN", "starting_structure": "a calculated one from the Alexandria database"}, "ground_state": {"method": "r²SCAN", "program": "dft", "energy_above_hull_meV_per_atom": 0, "magnetic_order": "ferrimagnetic"}, "notes_on_the_results": {"notes": ["In the calculated order, spins are opposed in all of the Cr–Mn pairs at 2.65 Å. The real crystal's pattern can be another.", "Spin–orbit coupling is added to the collinear state by second variation. In r²SCAN the spin moments within atomic spheres are Ti 0.46, Cr −2.65, Mn 3.84, Ir 0.28 μB.", "The crystal and its order are cubic, so to second order in the coupling no direction is favoured. The fourth-order constant that is left isn't calculated. In a metal it is usually some hundredths of a MJ/m³, but can be much more where an atom has a large orbital moment."]}, "run_times": {"this_property": ["r²SCAN single point with force-theorem magnetic anisotropy (4 atoms, 9×9×9 k-mesh, spin-polarised): 35 s on 4 vCPUs (Intel Xeon)."]}}